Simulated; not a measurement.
{"formula": "LaOs4P12", "space_group": "Im-3", "property": "Bader charges", "method": {"name": "r²SCAN, with Bader's analysis of the density", "program": "our DFT code", "known_error": "In our tests on over 100 crystals, our DFT code's and VASP's mean charges of an element differed by 0.01 e in the median, and by about 0.3 e at most, in perchlorates, where our DFT code's match a calculation with all the electrons."}, "notes": ["A Bader charge is not an oxidation state: in a salt it's usually smaller, and in an alloy it also counts how the atoms share the space.", "Our own script averages the atoms' charges, and gives any maximum of the density on a bond between two like atoms of a non-metal or metalloid to those atoms.", "Electrons between the atoms, as in an electride, count as an atom's unless the density has a maximum there.", "The values leave out spin–orbit coupling."], "structure": {"cell": {"a": 8.111}, "sites": [["La", "2a", 0, 0, 0], ["Os", "8c", 0.25, 0.25, 0.25], ["P", "24g", 0, 0.1437, 0.3574]], "relaxed_in": "r²SCAN", "starting_structure": "a calculated one from the Materials Project"}, "values": {"mean_charges_e": {"La": 1.72, "Os": 0.03, "P": -0.15}, "mean_basin_volumes_Å3": {"La": 18.9, "Os": 16.5, "P": 15.2}}, "ground_state": {"method": "r²SCAN", "program": "our DFT code", "energy_above_hull_meV_per_atom": 0, "magnetic_order": "none"}, "notes_on_the_results": {"notes": ["The remaining notes are on the crystal's structure and ground state.", "The ground state's Fermi level lies about 1.2 eV below a gap of about 0.3 eV, with 1 hole between them for every 17 atoms."]}, "run_times": {"this_property": ["Our DFT code, r²SCAN single point with Bader charges (17 atoms, 7×7×7 k-mesh): 28 s on 4 vCPUs (AMD EPYC)."]}}